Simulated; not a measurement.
{"formula": "Eu4Mg3H14", "space_group": "P-62m", "property": "band gap", "method": {"name": "HSE06, without phonons or spin–orbit coupling", "program": "our DFT code", "known_error": "In our tests on three rock-salt chalcogenides of divalent europium, HSE06's gap was 1 to 1.5 eV narrower than the measured one, and we have no test on its other compounds."}, "notes": ["With divalent europium this gap depends on the code: VASP's is usually about 0.3 eV narrower than our DFT code's.", "HSE06's band edges were sought on its k-mesh, at points where the ground state's bands lie at or near their edges, and where its own levels pointed to a narrower gap. So a place that symmetry doesn't fix is usually taken from those bands, and is only rough.", "HSE06 with spin–orbit coupling isn't set up here for magnets.", "Coordinates of k are in the reciprocal axes of the conventional cell.", "The remaining notes are on the crystal's structure and ground state.", "r²SCAN can make the volume of a compound of divalent Eu 5% too small.", "r²SCAN puts europium's filled 4f states too high, so the real gap may be much wider than r²SCAN's.", "r²SCAN can choose the wrong magnetic order, or give one to a crystal that really has none."], "structure": {"cell": {"a": 6.406, "c": 7.007}, "sites": [["Eu", "2c", "1/3", "2/3", 0], ["Eu", "2e", 0, 0, 0.2379], ["Mg", "3g", 0.4564, 0, 0.5], ["H", "2d", "1/3", "2/3", 0.5], ["H", "3f", 0.7354, 0, 0], ["H", "3g", 0.7659, 0, 0.5], ["H", "6i", 0.3884, 0, 0.2306]], "relaxed_in": "r²SCAN", "starting_structure": "a guess, made by putting other elements into another crystal's structure, and relaxing or resizing it with learned potentials"}, "values": {"band_gap_eV": 2.2, "gap_type": "direct", "valence_top_at": "near k = (0.37, 0.24, 0.5)", "conduction_bottom_at": "near k = (0.37, 0.24, 0.5)", "least_direct_gap_eV": 2.2, "band_gap_with_spin_orbit_eV": null}, "ground_state": {"method": "r²SCAN", "program": "our DFT code", "energy_above_hull_meV_per_atom": 3, "band_gap_eV": 0.67, "magnetic_order": "ferromagnetic"}, "notes_on_the_results": {"notes": ["Both edges belong to the majority spin."]}, "run_times": {"this_property": ["Our DFT code, HSE06 single point with band energies (21 atoms, 48 k-points, bands at 7 k-points, spin-polarised): 97 s on 16 vCPUs (Intel Xeon)."]}}